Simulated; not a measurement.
{"formula": "AuInGeSe3", "space_group": "Cmcm", "property": "band gap", "method": {"name": "HSE06, without phonons or spin–orbit coupling, but for the values that name the coupling", "program": "dft", "known_error": "In our tests on 27 semiconductors to which it gave under 1 eV, HSE06 missed the measured gap by 0.2 eV on average."}, "notes": ["HSE06's band edges were sought on its k-mesh, at points where the ground state's bands lie at or near their edges, and where its own levels pointed to a narrower gap. So a place that symmetry doesn't fix is usually taken from those bands, and is only rough.", "The change that spin–orbit coupling makes to the gap is from HSE06 made self-consistent with it.", "Coordinates of k are in the reciprocal axes of the conventional cell."], "values": {"band_gap_eV": 0.87, "gap_type": "indirect, but nearly direct", "valence_top_at": "near k = (0, 0, 0.17)", "conduction_bottom_at": "Γ", "least_direct_gap_eV": 0.9, "least_direct_gap_at": "Γ", "band_gap_with_spin_orbit_eV": 0.84, "least_direct_gap_with_spin_orbit_eV": 0.87}, "structure": {"cell": {"a": 3.937, "b": 13.901, "c": 10.596}, "sites": [["Au", "4c", 0, 0.3313, 0.25], ["In", "4a", 0, 0, 0], ["Ge", "4c", 0, 0.6867, 0.25], ["Se", "4c", 0, 0.0598, 0.25], ["Se", "8f", 0, 0.3641, 0.0218]], "relaxed_in": "r²SCAN", "starting_structure": "a calculated one from the Open Quantum Materials Database"}, "ground_state": {"method": "r²SCAN", "program": "dft", "energy_above_hull_meV_per_atom": 101, "band_gap_eV": 0.6, "band_gap_with_spin_orbit_eV": 0.57, "magnetic_order": "none"}, "notes_on_the_results": {"notes": ["At their nearest, the two edges' k-points lie 0.10 Å⁻¹ apart."]}, "run_times": {"this_property": ["HSE06 single point with band energies, 2 runs (12 atoms): 15 s (20 k-points, bands at 1 k-point) and 47 s (81 k-points, bands at 8 k-points) on 16 vCPUs (AMD EPYC).", "HSE06+SOC single point with band energies (12 atoms, 20 k-points, bands at 1 k-point): 65 s on 32 vCPUs (AMD EPYC).", "Together these used 51 vCPU-minutes."]}}